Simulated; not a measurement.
{"formula": "LiReCl6", "space_group": "C2/m", "property": "relaxed structure and formation energy", "method": {"name": "r²SCAN+rVV10", "program": "dft", "known_error": "On crystals of molecules or chains in our tests, it missed measured formation enthalpies by 0.07 eV per atom and volumes by 3% on average. Its competing phases and elements may have used any of our builds. Put on one zero, their energies agreed within 0.13 meV per atom in nine of ten, but about one magnetic run in fifty ended in another state."}, "notes": ["The values with spin–orbit coupling rest on a further run, with no atom moved and the spins started along c. All the others leave it out.", "The hull is built from a list of measured and predicted phases of these elements, in the same method. Most of those were relaxed by a learned potential and then loosely by DFT, which in a few left the potential's cell as it was.", "In our tests the cohesive energies of 22 transition metals missed by 0.4 eV per atom on average, and a compound carries its elements' errors in proportion.", "A label such as Cl1 counts that element's sites, in the structure's order.", "The formation energy is relative to bcc Li, hcp Re and Cl₂ molecules.", "Our list of phases has no other structure of this formula, so none was compared.", "Its gap is called direct or indirect in the zone of the magnetic cell, which is twice as large as the crystal's primitive cell and folds its bands.", "Its two gaps alone don't show whether spin–orbit coupling has inverted the bands.", "Without a U, the gap in r²SCAN+rVV10 of a compound with moments on an open d shell can be several times too narrow.", "The magnetic orders were compared without spin–orbit coupling, which is strong on Re, and can change which is lowest.", "r²SCAN+rVV10 can choose the wrong magnetic order, or give one to a crystal that really has none."], "values": {"formation_energy_eV_per_atom": -1.147, "energy_above_hull_meV_per_atom": 27, "cohesive_energy_eV_per_atom": 3.33, "band_gap_eV": 0.08, "gap_is_direct": false, "least_direct_gap_eV": 0.09, "density_g_per_cm3": 3.54, "volume_Å3_per_atom": 23.81, "magnetic_order": "antiferromagnetic", "kind_of_order_is_decided_in_this_method": true, "net_moment_μB_per_formula_unit": 0.0, "formation_energy_with_spin_orbit_eV_per_atom": -1.146, "band_gap_with_spin_orbit_eV": 0.16, "dimensions_of_bonding": 1, "is_polar": false, "nearest_neighbours_Å": {"Re–Cl": 2.31, "Li–Cl": 2.43}, "neighbours": {"Li": "6 Cl (2 at 2.43 and 4 at 2.53 Å) [LiCl₆ octahedron, angles 79 to 101°]", "Re": "6 Cl (4 at 2.31 and 2 at 2.35 Å) [ReCl₆ octahedron]", "Cl1": "1 Re at 2.35 Å and 1 Li at 2.43 Å", "Cl2": "1 Re at 2.31 Å and 1 Li at 2.53 Å"}, "shortest_distances_of_other_pairs_Å": {"Li–Re": 3.01}, "lowest_mixture_of_other_formulas": [{"formula": "ReCl5", "space_group": "P2_1/c", "share_of_atoms": 0.75, "formation_energy_eV_per_atom": -0.857, "structure_is_from": "the Materials Project"}, {"formula": "LiCl", "space_group": "Fm-3m", "share_of_atoms": 0.25, "formation_energy_eV_per_atom": -2.126, "structure_is_from": "the Materials Project"}], "energy_above_that_mixture_meV_per_atom": 27}, "structure": {"cell": {"a": 6.04, "b": 10.469, "c": 6.025, "beta": 90.42}, "sites": [["Li", "2a", 0, 0, 0], ["Re", "2c", 0, 0, 0.5], ["Cl", "4i", 0.3071, 0, 0.2637], ["Cl", "8j", 0.1611, 0.1547, 0.7208]], "relaxed_in": "r²SCAN+rVV10", "before_relaxation": {"source": "a calculated one from the Alexandria database", "space_group": "C2/m", "cell": {"a": 6.75, "b": 11.325, "c": 6.161, "beta": 92.43}, "sites": [["Li", "2a", 0, 0, 0], ["Re", "2c", 0, 0, 0.5], ["Cl", "4i", 0.28, 0, 0.2899], ["Cl", "8j", 0.1407, 0.1446, 0.7286]]}}, "notes_on_the_results": {"notes": ["DFT reaches this structure both by itself and after a learned potential has taken the relaxation's first steps. No distortion of lower symmetry was looked for, except any that an order of spins or orbitals brings, so the crystal may be unstable against one.", "Through its 6 Cl, Li shares faces with 2 Re. Through its 6 Cl, Re shares faces with 2 Li.", "The strongest bonds, judged by their lengths, form chains, and the shortest contact between those is Cl–Cl at 3.50 Å."]}, "run_times": {"relaxation_and_ground_state": ["The learned potential PET-MAD, first guess at the structure, which DFT may not use (8 atoms): 14 s on 4 vCPUs (Intel Xeon).", "r²SCAN+rVV10 single point, 9 runs (8 atoms): from 5 s (90 k-points, light settings) to 13 s (48 k-points, spin-polarised) on 4 vCPUs, summing to 78 s.", "r²SCAN+rVV10 single point, 15 runs (spin-polarised, light settings): from 5 s (8 atoms, 128 k-points) to 37 s (32 atoms, 40 k-points) on 16 vCPUs, summing to 3.1 min.", "r²SCAN+rVV10 relaxation, 9 runs (spin-polarised): from 12 s (8 atoms, 96 k-points, 2 steps) to 2.3 min (8 atoms, 192 k-points, 22 steps) on 16 vCPUs (Intel Xeon), summing to 6.5 min.", "r²SCAN+rVV10 single point with band energies, 3 runs (16 atoms, spin-polarised): from 12 s (75 k-points, bands at 12 k-points) to 46 s (256 k-points, bands at 38 k-points) on 16 vCPUs (Intel Xeon), summing to 1.7 min.", "r²SCAN+rVV10+SOC single point with band energies, 2 runs (16 atoms, 75 k-points): 28 s (bands at 12 k-points) and 71 s (with a search for the band edges over many further k-points) on 16 vCPUs (Intel Xeon).", "Together these used 3.6 vCPU-hours."]}}